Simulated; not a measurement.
{"series": "on α-cristobalite SiO₂(101) with 4.9 single silanols per nm²: first WCl₅ binds at O–H and loses Cl as HCl; and in this step H₂O replaces the grafted group's Cl with OH, releasing HCl, with or without a helper, whose own adsorption counts in energies from the gas", "what_changes": "the helping molecule", "about": "These values are gathered from the members' own records, and the series may have further members that aren't given here. A pair of members is compared in the methods that have both. The methods disagree on it if two put it in opposite orders, each by more than any stated margin, and it's otherwise too close to tell if one is within that margin. Signs are counted likewise. A percentage is null where the mean size is within the margin. Agreement between methods doesn't show that they're right.", "quantities": [{"quantity": "the barrier from the lowest earlier minimum on the surface to the saddle, in eV", "methods_and_checks": ["Plane-wave PAW DFT on slabs in the DFT code, with no zero-point terms. A learned potential proposed the structures, r²SCAN+rVV10 converged them, and any other method is a single point on those. This sort of step missed our check against measurements. Against 4 measured apparent activation energies, of silanes with silica's OH and of water with Al–CH₃, with zero-point terms added, r²SCAN+rVV10 was off by 0.27 eV on average (31% of their mean size), and too low in 2. On the same structures the error was 0.26 eV (30%) in HSE06-D3(BJ), 0.28 eV (33%) in rev-vdW-DF2, 0.48 eV (56%) in RPBE. Of 5 differences over 0.3 eV between those cases, r²SCAN+rVV10 had the right sign in 3, and was off by 0.45 eV (55%) on average. One reference was measured in supercritical CO₂, and one is our slope through two measured rates. No barrier of a metal precursor, or on a nitride, was checked. As a rough test of energies, one molecule's ligand exchanges in r²SCAN+rVV10 released this share of a whole cycle's measured heat, which includes the film's condensation: 72% for Al₂O₃. RPBE has no dispersion term, so can put a state that dispersion binds, as it does a large adsorbed molecule, far too high. The methods' agreement is therefore also counted without it. A value “on a cluster” is a hybrid's on the slab, corrected to the named method on a cluster that is cut from it, and so isn't independent of that hybrid's."], "members": [{"member": "none", "note": "Its own record lists a doubt. Its saddle is very loose, or another motion's.", "r²SCAN+rVV10": 1.11, "HSE06-D3(BJ)": 1.15, "rev-vdW-DF2": 1.04, "RPBE": 0.98, "ωB97M-V on a cluster": 1.11}, {"member": "one H₂O from the gas, which passes the proton on", "note": "Its own record lists a doubt. Its saddle is very loose, or another motion's.", "r²SCAN+rVV10": 1.36, "HSE06-D3(BJ)": 1.41, "rev-vdW-DF2": 1.33, "RPBE": 1.29, "ωB97M-V on a cluster": 1.35}], "agreement": {"margin": 0.03, "all methods but RPBE and ωB97M-V on a cluster": {"on_each_member's_sign": {"agree": 2, "disagree": 0}, "on_each_pair's_order": {"agree": 1, "disagree": 0}}, "all methods": {"on_each_member's_sign": {"agree": 2, "disagree": 0}, "on_each_pair's_order": {"agree": 1, "disagree": 0}}, "HSE06-D3(BJ) against r²SCAN+rVV10": {"on_each_member's_sign": {"agree": 2, "disagree": 0}, "on_each_pair's_order": {"agree": 1, "disagree": 0}, "mean_difference": 0.045, "mean_absolute_difference_as_percent_of_the_mean_size": 3.6, "mean_absolute_difference_in_changes_between_members_as_percent_of_their_mean_size": 4.0}, "rev-vdW-DF2 against r²SCAN+rVV10": {"on_each_member's_sign": {"agree": 2, "disagree": 0}, "on_each_pair's_order": {"agree": 1, "disagree": 0}, "mean_difference": -0.05, "mean_absolute_difference_as_percent_of_the_mean_size": 4.0, "mean_absolute_difference_in_changes_between_members_as_percent_of_their_mean_size": 16.0}, "RPBE against r²SCAN+rVV10": {"on_each_member's_sign": {"agree": 2, "disagree": 0}, "on_each_pair's_order": {"agree": 1, "disagree": 0}, "mean_difference": -0.1, "mean_absolute_difference_as_percent_of_the_mean_size": 8.1, "mean_absolute_difference_in_changes_between_members_as_percent_of_their_mean_size": 24.0}, "ωB97M-V on a cluster against r²SCAN+rVV10": {"on_each_member's_sign": {"agree": 2, "disagree": 0}, "on_each_pair's_order": {"agree": 1, "disagree": 0}, "mean_difference": -0.005, "mean_absolute_difference_as_percent_of_the_mean_size": 0.4, "mean_absolute_difference_in_changes_between_members_as_percent_of_their_mean_size": 4.0}}}, {"quantity": "the largest rise on the whole way from the reactants to the products, any desorption included, in eV", "methods_and_checks": ["Plane-wave PAW DFT on slabs in the DFT code, with no zero-point terms. A learned potential proposed the structures, r²SCAN+rVV10 converged them, and any other method is a single point on those. This sort of step missed our check against measurements. Against 4 measured apparent activation energies, of silanes with silica's OH and of water with Al–CH₃, with zero-point terms added, r²SCAN+rVV10 was off by 0.27 eV on average (31% of their mean size), and too low in 2. On the same structures the error was 0.26 eV (30%) in HSE06-D3(BJ), 0.28 eV (33%) in rev-vdW-DF2, 0.48 eV (56%) in RPBE. Of 5 differences over 0.3 eV between those cases, r²SCAN+rVV10 had the right sign in 3, and was off by 0.45 eV (55%) on average. One reference was measured in supercritical CO₂, and one is our slope through two measured rates. No barrier of a metal precursor, or on a nitride, was checked. As a rough test of energies, one molecule's ligand exchanges in r²SCAN+rVV10 released this share of a whole cycle's measured heat, which includes the film's condensation: 72% for Al₂O₃. RPBE has no dispersion term, so can put a state that dispersion binds, as it does a large adsorbed molecule, far too high. The methods' agreement is therefore also counted without it. A value “on a cluster” is a hybrid's on the slab, corrected to the named method on a cluster that is cut from it, and so isn't independent of that hybrid's."], "members": [{"member": "none", "note": "Its own record lists a doubt.", "r²SCAN+rVV10": 1.56, "HSE06-D3(BJ)": 1.48, "rev-vdW-DF2": 1.41, "RPBE": 0.98, "ωB97M-V on a cluster": 1.44}, {"member": "one H₂O from the gas, which passes the proton on", "note": "Its own record lists a doubt.", "r²SCAN+rVV10": 2.27, "HSE06-D3(BJ)": 2.17, "rev-vdW-DF2": 2.08, "RPBE": 1.31, "ωB97M-V on a cluster": 2.15}], "agreement": {"margin": 0.03, "all methods but RPBE and ωB97M-V on a cluster": {"on_each_member's_sign": {"agree": 2, "disagree": 0}, "on_each_pair's_order": {"agree": 1, "disagree": 0}}, "all methods": {"on_each_member's_sign": {"agree": 2, "disagree": 0}, "on_each_pair's_order": {"agree": 1, "disagree": 0}}, "HSE06-D3(BJ) against r²SCAN+rVV10": {"on_each_member's_sign": {"agree": 2, "disagree": 0}, "on_each_pair's_order": {"agree": 1, "disagree": 0}, "mean_difference": -0.09, "mean_absolute_difference_as_percent_of_the_mean_size": 4.7, "mean_absolute_difference_in_changes_between_members_as_percent_of_their_mean_size": 2.8}, "rev-vdW-DF2 against r²SCAN+rVV10": {"on_each_member's_sign": {"agree": 2, "disagree": 0}, "on_each_pair's_order": {"agree": 1, "disagree": 0}, "mean_difference": -0.17, "mean_absolute_difference_as_percent_of_the_mean_size": 8.9, "mean_absolute_difference_in_changes_between_members_as_percent_of_their_mean_size": 5.6}, "RPBE against r²SCAN+rVV10": {"on_each_member's_sign": {"agree": 2, "disagree": 0}, "on_each_pair's_order": {"agree": 1, "disagree": 0}, "mean_difference": -0.77, "mean_absolute_difference_as_percent_of_the_mean_size": 40.2, "mean_absolute_difference_in_changes_between_members_as_percent_of_their_mean_size": 53.5}, "ωB97M-V on a cluster against r²SCAN+rVV10": {"on_each_member's_sign": {"agree": 2, "disagree": 0}, "on_each_pair's_order": {"agree": 1, "disagree": 0}, "mean_difference": -0.12, "mean_absolute_difference_as_percent_of_the_mean_size": 6.3, "mean_absolute_difference_in_changes_between_members_as_percent_of_their_mean_size": 0.0}}}, {"quantity": "the saddle's energy from the gas, in eV", "methods_and_checks": ["Plane-wave PAW DFT on slabs in the DFT code, with no zero-point terms. A learned potential proposed the structures, r²SCAN+rVV10 converged them, and any other method is a single point on those. This sort of step missed our check against measurements. Against 4 measured apparent activation energies, of silanes with silica's OH and of water with Al–CH₃, with zero-point terms added, r²SCAN+rVV10 was off by 0.27 eV on average (31% of their mean size), and too low in 2. On the same structures the error was 0.26 eV (30%) in HSE06-D3(BJ), 0.28 eV (33%) in rev-vdW-DF2, 0.48 eV (56%) in RPBE. Of 5 differences over 0.3 eV between those cases, r²SCAN+rVV10 had the right sign in 3, and was off by 0.45 eV (55%) on average. One reference was measured in supercritical CO₂, and one is our slope through two measured rates. No barrier of a metal precursor, or on a nitride, was checked. As a rough test of energies, one molecule's ligand exchanges in r²SCAN+rVV10 released this share of a whole cycle's measured heat, which includes the film's condensation: 72% for Al₂O₃. RPBE has no dispersion term, so can put a state that dispersion binds, as it does a large adsorbed molecule, far too high. The methods' agreement is therefore also counted without it. A value “on a cluster” is a hybrid's on the slab, corrected to the named method on a cluster that is cut from it, and so isn't independent of that hybrid's."], "members": [{"member": "none", "note": "Its own record lists a doubt. Its saddle is very loose, or another motion's.", "r²SCAN+rVV10": -0.24, "HSE06-D3(BJ)": -0.2, "rev-vdW-DF2": -0.19, "RPBE": 0.0, "ωB97M-V on a cluster": -0.21}, {"member": "one H₂O from the gas, which passes the proton on", "note": "Its own record lists a doubt. Its saddle is very loose, or another motion's.", "r²SCAN+rVV10": -0.77, "HSE06-D3(BJ)": -0.7, "rev-vdW-DF2": -0.63, "RPBE": -0.14, "ωB97M-V on a cluster": -0.72}], "agreement": {"margin": 0.03, "all methods but RPBE and ωB97M-V on a cluster": {"on_each_member's_sign": {"agree": 2, "disagree": 0}, "on_each_pair's_order": {"agree": 1, "disagree": 0}}, "all methods": {"on_each_member's_sign": {"agree": 1, "disagree": 0, "too_close_to_tell": 1}, "on_each_pair's_order": {"agree": 1, "disagree": 0}}, "HSE06-D3(BJ) against r²SCAN+rVV10": {"on_each_member's_sign": {"agree": 2, "disagree": 0}, "on_each_pair's_order": {"agree": 1, "disagree": 0}, "mean_difference": 0.055, "mean_absolute_difference_as_percent_of_the_mean_size": 10.9, "mean_absolute_difference_in_changes_between_members_as_percent_of_their_mean_size": 5.7}, "rev-vdW-DF2 against r²SCAN+rVV10": {"on_each_member's_sign": {"agree": 2, "disagree": 0}, "on_each_pair's_order": {"agree": 1, "disagree": 0}, "mean_difference": 0.095, "mean_absolute_difference_as_percent_of_the_mean_size": 18.8, "mean_absolute_difference_in_changes_between_members_as_percent_of_their_mean_size": 17.0}, "RPBE against r²SCAN+rVV10": {"on_each_member's_sign": {"agree": 1, "disagree": 0, "too_close_to_tell": 1}, "on_each_pair's_order": {"agree": 1, "disagree": 0}, "mean_difference": 0.435, "mean_absolute_difference_as_percent_of_the_mean_size": 86.1, "mean_absolute_difference_in_changes_between_members_as_percent_of_their_mean_size": 73.6}, "ωB97M-V on a cluster against r²SCAN+rVV10": {"on_each_member's_sign": {"agree": 2, "disagree": 0}, "on_each_pair's_order": {"agree": 1, "disagree": 0}, "mean_difference": 0.04, "mean_absolute_difference_as_percent_of_the_mean_size": 7.9, "mean_absolute_difference_in_changes_between_members_as_percent_of_their_mean_size": 3.8}}}, {"quantity": "the adsorption energy, in eV", "methods_and_checks": ["Plane-wave PAW DFT on slabs in the DFT code, with no zero-point terms. A learned potential proposed the structures, r²SCAN+rVV10 converged them, and any other method is a single point on those. This sort of step missed our check against measurements. Against 4 measured apparent activation energies, of silanes with silica's OH and of water with Al–CH₃, with zero-point terms added, r²SCAN+rVV10 was off by 0.27 eV on average (31% of their mean size), and too low in 2. On the same structures the error was 0.26 eV (30%) in HSE06-D3(BJ), 0.28 eV (33%) in rev-vdW-DF2, 0.48 eV (56%) in RPBE. Of 5 differences over 0.3 eV between those cases, r²SCAN+rVV10 had the right sign in 3, and was off by 0.45 eV (55%) on average. One reference was measured in supercritical CO₂, and one is our slope through two measured rates. No barrier of a metal precursor, or on a nitride, was checked. As a rough test of energies, one molecule's ligand exchanges in r²SCAN+rVV10 released this share of a whole cycle's measured heat, which includes the film's condensation: 72% for Al₂O₃. RPBE has no dispersion term, so can put a state that dispersion binds, as it does a large adsorbed molecule, far too high. The methods' agreement is therefore also counted without it. A value “on a cluster” is a hybrid's on the slab, corrected to the named method on a cluster that is cut from it, and so isn't independent of that hybrid's."], "members": [{"member": "none", "note": "Its own record lists a doubt. In its adsorbed state a bond of the surface's own has already changed.", "r²SCAN+rVV10": -1.35, "HSE06-D3(BJ)": -1.35, "rev-vdW-DF2": -1.23, "RPBE": -0.98, "ωB97M-V on a cluster": -1.32}, {"member": "one H₂O from the gas, which passes the proton on", "note": "Its own record lists a doubt. In its adsorbed state a bond of the surface's own has already changed.", "r²SCAN+rVV10": -2.13, "HSE06-D3(BJ)": -2.1, "rev-vdW-DF2": -1.96, "RPBE": -1.43, "ωB97M-V on a cluster": -2.07}], "agreement": {"margin": 0.03, "all methods but RPBE and ωB97M-V on a cluster": {"on_each_member's_sign": {"agree": 2, "disagree": 0}, "on_each_pair's_order": {"agree": 1, "disagree": 0}}, "all methods": {"on_each_member's_sign": {"agree": 2, "disagree": 0}, "on_each_pair's_order": {"agree": 1, "disagree": 0}}, "HSE06-D3(BJ) against r²SCAN+rVV10": {"on_each_member's_sign": {"agree": 2, "disagree": 0}, "on_each_pair's_order": {"agree": 1, "disagree": 0}, "mean_difference": 0.015, "mean_absolute_difference_as_percent_of_the_mean_size": 0.9, "mean_absolute_difference_in_changes_between_members_as_percent_of_their_mean_size": 3.8}, "rev-vdW-DF2 against r²SCAN+rVV10": {"on_each_member's_sign": {"agree": 2, "disagree": 0}, "on_each_pair's_order": {"agree": 1, "disagree": 0}, "mean_difference": 0.145, "mean_absolute_difference_as_percent_of_the_mean_size": 8.3, "mean_absolute_difference_in_changes_between_members_as_percent_of_their_mean_size": 6.4}, "RPBE against r²SCAN+rVV10": {"on_each_member's_sign": {"agree": 2, "disagree": 0}, "on_each_pair's_order": {"agree": 1, "disagree": 0}, "mean_difference": 0.535, "mean_absolute_difference_as_percent_of_the_mean_size": 30.7, "mean_absolute_difference_in_changes_between_members_as_percent_of_their_mean_size": 42.3}, "ωB97M-V on a cluster against r²SCAN+rVV10": {"on_each_member's_sign": {"agree": 2, "disagree": 0}, "on_each_pair's_order": {"agree": 1, "disagree": 0}, "mean_difference": 0.045, "mean_absolute_difference_as_percent_of_the_mean_size": 2.6, "mean_absolute_difference_in_changes_between_members_as_percent_of_their_mean_size": 3.8}}}, {"quantity": "the reaction energy, in eV"}]}